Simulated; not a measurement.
{"formula": "BaSrAl", "space_group": "Cmcm", "property": "magnetic ground state among collinear orders", "method": {"name": "r²SCAN", "program": "dft", "known_error": "On metals with no moment on V to Ni or in an f shell in our tests, it told rightly whether a magnet has a net moment or is an antiferromagnet in 4 of 7, gave moments to 7 of 18 that have no magnetic order, and made weak magnets' moments several times too large. Its competing phases and elements may have used any of our builds. Put on one zero, their energies agreed within 0.13 meV per atom in nine of ten, but about one magnetic run in fifty ended in another state."}, "notes": ["The moments are spins alone, and a site's is that within a sphere whose radius is about 0.4 of its atom's shortest bond."], "caution": "Some of these results are doubtful; see the notes after them.", "values": {"magnetic_order": "ferromagnetic", "kind_of_order_is_decided_in_this_method": false, "net_moment_μB_per_formula_unit": 0.55, "magnetisation_T": 0.047, "site_moments_μB": {"Ba": 0.07, "Sr": 0.03, "Al": 0.05}, "spin_polarisation_at_fermi_level_percent": -10, "list_of_orders": [{"order": "parallel spins", "energy_meV_per_magnetic_atom": 0}, {"order": "no moments", "energy_meV_per_magnetic_atom": 28}]}, "structure": {"cell": {"a": 5.263, "b": 21.884, "c": 4.652}, "sites": [["Ba", "4c", 0, 0.0816, 0.25], ["Sr", "4c", 0, 0.3055, 0.25], ["Al", "4c", 0, 0.4697, 0.25]], "relaxed_in": "r²SCAN", "starting_structure": "a calculated one from the Alexandria database"}, "ground_state": {"method": "r²SCAN", "program": "dft", "energy_above_hull_meV_per_atom": 57}, "notes_on_the_results": {"notes": ["By their coarse meshes of k-points, the list's energies can be several meV off.", "The polarisation is averaged over about 0.1 eV, and is negative since it favours the minority spin.", "The magnetic order is undecided, since a rougher run with opposed spins, which are slight within the atomic spheres, ended near or below parallel spins and wasn't followed up. The values are for the lowest of the other states. DFT often gives a metal weak moments that the real one lacks, so this one's may not be real.", "No state is clearly lower than this one, of those found from seven collinear starts. The list's distances and energies, per Ba or Al atom, are from rougher runs with fewer k-points, on the structure relaxed from parallel spins. With the two compared states relaxed and with the full k-points, the best other state lies 26 meV per Ba or Al atom higher. Most of the moment lies outside the spheres of the atoms that count as magnetic, so these energies aren't couplings between those atoms' spins. One rougher run, whose opposed spins are slight within the atomic spheres, ended 0.1 meV per Ba or Al atom below parallel spins, and isn't counted among the other states. So parallel spins may lead by less or not at all."]}}